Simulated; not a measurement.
{"formula": "MgZnO2", "space_group": "Pmc2_1", "property": "a dopant's or impurity's charge states, levels and formation energy", "of": {"defect": "Y on Mg's site"}, "series": ["Guests on Mg's site in MgZnO2 (Pmc2_1)", "Y on Mg's site in different crystals"], "results": {"r²SCAN": {"method": {"name": "r²SCAN supercell at one k-point, searched from several starting structures in PBEsol, corrected for its size, and set against HSE06's band edges, with the energies of the states that are stable or nearly so from a larger supercell of 160 atoms", "program": "VASP 6.6.1 for the supercells and the alignment of the band edges, and our DFT code for the host's permittivities, gap in HSE06 and competing phases, with our own scripts for the search, the relaxations and the size correction", "known_error": "As it's run here, 16 levels of single donors were 0.12 eV from measured ones on average, or 39% of their mean depth. It gave no value for 4 more, which may be the harder ones. The tests of the method as it's run here weren't blind: the calculation, and our rules for which values count, were refined after results on those cases had been seen, though nothing was fitted to them. With earlier builds and no larger supercell, a blind test missed our pass mark on 20 donors, whose depths were 0.15 eV from measured ones on average (75% of the mean depth). Formation energies were checked only for 8 interstitial 3d metals in Si, and were 0.43 eV (16%) from measured ones on average, and mostly too low.", "formation_energies": "They are VASP's, all lowered by 0.11 eV, which is our DFT code's difference from it on single points at a charge of +1, each with its own elements. That is because VASP's PAW files here are lighter."}, "values": {"host_band_gap_in_HSE06_eV": 3.87, "stable_charges": [1, 0], "further_charges_may_be_stable": true, "transition_levels": [{"charges": "+1/0", "rests_on": "a hydrogen-like model with r²SCAN's band mass", "above_valence_band_eV": 3.78, "below_conduction_band_eV": 0.08, "kind": "shallow donor"}], "formation_energy_with_fermi_level_at_valence_band_top_eV": {"+1": -2.18, "0": 1.6}, "formation_energy_with_fermi_level_in_mid_gap_eV": -0.25, "growth_for_these_energies": {"favours_the_defect": "most", "chemical_potentials_from_elements_at_0_K_eV": {"Y": -4.76, "Mg": -2.66}, "in_equilibrium_with": ["the phases into which the crystal would decompose, in its place", "elemental Zn", "solid ZnO from the Materials Project", "solid MgO from the Materials Project", "solid Y₂O₃ from the Materials Project"]}}, "bader_charges": {"method": "Bader's partition of r²SCAN's density in our DFT code, on VASP's structures and spins, in units of e. They are usually much smaller than formal charges.", "by_the_cell's_charge": {"+1": {"guest": 2.16, "atom_that_it_replaces": 1.74, "nearest_neighbours": [{"element": "O", "count": 4, "mean_charge": -1.43, "in_the_perfect_crystal": -1.5}]}}}, "second_code": {"method": "Our DFT code repeated the stable states in r²SCAN as single points on VASP's structures and spins, with its own PAW files and its own energies of the elements. It then searched each for a lower electronic state, with the spin free and the atoms held. The structures, the band edges, any change in a larger supercell and any hydrogen-like estimate are taken from the first calculation, so those aren't checked.", "formation_energy_from_the_elements_in_mid_gap": {"VASP_eV": -2.23, "dft_eV": -2.35, "difference_as_percent": -5.1}, "search_by_charge": {"+1": "It found no state more than 0.05 eV lower."}}}, "HSE06": {"method": {"name": "HSE06 supercell at one k-point, with the atoms relaxed from where r²SCAN left them after a search in PBEsol, and corrected for its size, with r²SCAN's changes of energy in a larger supercell of 160 atoms", "program": "Our DFT code, after the semilocal runs in VASP 6.6.1, with our own scripts for the search, the relaxations and the size correction", "known_error": "As it's run here, 19 levels of single donors were 0.10 eV from measured ones on average, or 32% of their mean depth. It gave no value for 1 more, which may be the harder ones. The tests of the method as it's run here weren't blind: the calculation, and our rules for which values count, were refined after results on those cases had been seen, though nothing was fitted to them. With an earlier build of VASP, no larger supercell and the atoms held, a blind test missed our pass mark on 20 donors, whose depths were 0.13 eV from measured ones on average (59% of the mean depth)."}, "values": {"host_band_gap_eV": 3.87, "stable_charges": [1, 0], "further_charges_may_be_stable": true, "transition_levels": [{"charges": "+1/0", "rests_on": "a hydrogen-like model with r²SCAN's band mass", "above_valence_band_eV": 3.78, "below_conduction_band_eV": 0.08, "kind": "shallow donor"}]}}, "DD-RSH-CAM": {"method": {"name": "DD-RSH-CAM supercell at one k-point, with the atoms relaxed from where r²SCAN left them after a search in PBEsol, and corrected for its size, with r²SCAN's changes of energy in a larger supercell of 160 atoms", "program": "Our DFT code, after the semilocal runs in VASP 6.6.1, with our own scripts for the search, the relaxations and the size correction", "known_error": "As it's run here, 20 levels of single donors were 0.15 eV from measured ones on average, or 50% of their mean depth, and mostly too deep. The tests of the method as it's run here weren't blind: the calculation, and our rules for which values count, were refined after results on those cases had been seen, though nothing was fitted to them. With an earlier build of VASP, no larger supercell and the atoms held, a blind test missed our pass mark on 17 donors, whose depths were 0.19 eV from measured ones on average (79% of the mean depth)."}, "values": {"host_band_gap_eV": 5.73, "stable_charges": [1, 0], "further_charges_may_be_stable": true, "transition_levels": [{"charges": "+1/0", "rests_on": "a hydrogen-like model with r²SCAN's band mass", "above_valence_band_eV": 5.65, "below_conduction_band_eV": 0.08, "kind": "shallow donor"}]}}}, "agreement": "The functionals r²SCAN, HSE06 and DD-RSH-CAM agree that this defect can turn positive (a donor level), and that it is stable at a charge of +1 and 0. A level counts here however deep it is, and needn't dope the crystal. Further charges may be stable in each. The one level that can be compared is (+1/0): r²SCAN, HSE06 and DD-RSH-CAM make it shallow by the same hydrogen-like model, and differ by 1% of the gap. These results aren't independent: the hybrids start from r²SCAN's structures and spins, or from each other's, and try no other charge, and r²SCAN takes HSE06's band edges.", "formation_energy_from_the_elements_in_mid_gap": {"about": "The guest comes from its element at 0 K, and any atom that it replaces returns to its own, so no compound limits their chemical potentials. The Fermi level is in the middle of HSE06's gap, and each method has its own lowest charge there. The elements have r²SCAN's structures and magnetic orders in each method, but for weak moments and moves worth under 0.05 eV, and any change that r²SCAN found in a larger supercell is added in each. Unless it's noted otherwise, the r²SCAN and rev-vdW-DF2 values are VASP's, shifted by our DFT code's difference from it on single points in r²SCAN. The HSE06 value comes from the same code and supercells as its levels, with no dispersion forces. The rev-vdW-DF2 value comes from single points in VASP on r²SCAN's structures and spins, at each charge within 0.5 eV of the lowest in r²SCAN. HSE06's and rev-vdW-DF2's formation energies haven't been checked against measurements. HSE06's value rests on elemental Y, and a hybrid is poorly suited to a metal with partly filled d bands.", "r²SCAN": {"program": "VASP, shifted towards our DFT code", "charge": 1, "energy_eV": -2.35}, "HSE06": {"program": "our DFT code", "charge": 1, "energy_eV": -2.41, "by_charge_with_fermi_level_at_valence_band_top_eV": {"+1": -4.34}}, "rev-vdW-DF2": {"program": "VASP, shifted towards our DFT code", "charge": 1, "energy_eV": -2.14}, "agreement": {"on_the_sign": "they agree", "spread_eV": 0.27, "spread_as_percent_of_the_mean_size": 12}}, "explaining_quantities": {"about": "These are for the first supercell, and the charges that came out stable, except those whose energy is only an estimate. Each functional relaxes from the last one's structure, and stops once it's predicted to gain under 8 meV more (16 in r²SCAN, after its first step), so distances may be a few hundredths of an Å off its own minimum, or still the last one's. One k-point can split bonds that should be equal, by as much as 6% for a soft centre in a narrow gap, and so a splitting of that size doesn't show a real distortion. A guest's move off its site may be false too. Orbitals are Kohn–Sham ones at the supercell's one k-point, which misses the band edges, and count from that functional's own valence-band top with no correction for the cell's charge, so they aren't transition levels. The nearest atoms needn't all be bonded.", "host_band_edges_on_r²SCAN's_structure_with_the_mean_potentials_aligned": {"r²SCAN": {"valence_band_top_eV": 0.0, "conduction_band_bottom_eV": 2.66}, "HSE06": {"valence_band_top_eV": -0.92, "conduction_band_bottom_eV": 2.95}}, "host_static_permittivity_in_r²SCAN_principal_values": [6.5, 6.9, 7.7], "r²SCAN": {"moments_and_shares": "within VASP's atomic spheres", "nearest_atoms_of_the_replaced_atom_Å": {"O": [1.96, 1.96, 1.97, 1.97]}, "by_charge": {"+1": {"nearest_atoms_Å": {"O": [2.14, 2.14, 2.15, 2.18]}, "guest_off_its_site_Å": 0.09, "largest_move_of_a_host_atom_Å": 0.21, "the_cell's_moment_μB": 0, "highest_filled_orbital": {"eV": -0.12, "percent_on_the_guest": 0}, "lowest_empty_orbital": {"eV": 3.42, "percent_on_the_guest": 3}}}}, "HSE06": {"moments_and_shares": "Hirshfeld's and Voronoi's, in our DFT code", "nearest_atoms_of_the_replaced_atom_Å": {"O": [1.96, 1.96, 1.97, 1.98]}, "by_charge": {"+1": {"nearest_atoms_Å": {"O": [2.12, 2.12, 2.12, 2.15]}, "guest_off_its_site_Å": 0.09, "largest_move_of_a_host_atom_Å": 0.19, "the_cell's_moment_μB": 0, "highest_filled_orbital": {"eV": -0.12, "percent_on_the_guest": 0}, "lowest_empty_orbital": {"eV": 4.66, "percent_on_the_guest": 2}}}}, "DD-RSH-CAM": {"moments_and_shares": "Hirshfeld's and Voronoi's, in our DFT code", "nearest_atoms_of_the_replaced_atom_Å": {"O": [1.96, 1.96, 1.96, 1.97]}, "by_charge": {"+1": {"nearest_atoms_Å": {"O": [2.11, 2.11, 2.12, 2.14]}, "guest_off_its_site_Å": 0.09, "largest_move_of_a_host_atom_Å": 0.18, "the_cell's_moment_μB": 0, "highest_filled_orbital": {"eV": -0.17, "percent_on_the_guest": 0}, "lowest_empty_orbital": {"eV": 6.54, "percent_on_the_guest": 2}}}}}, "structure": {"host": {"relaxed_in": "r²SCAN", "relaxed_by": "our DFT code", "cell": {"a": 3.265, "b": 5.614, "c": 5.153}, "sites": [["Mg", "2a", 0, 0.1706, 0], ["Zn", "2b", 0.5, 0.333, 0.5002], ["O", "2a", 0, 0.1638, 0.6163], ["O", "2b", 0.5, 0.3324, 0.1146]], "starting_structure": "an ordered model of a disordered alloy, made by putting other elements into a structure from the Materials Project or the Crystallography Open Database and relaxing it with the learned potential PET-OMat"}, "defect_in_r²SCAN": {"supercell_vectors_Å": [[-6.529, 5.614, 5.153], [-6.529, 5.614, -5.153], [-6.529, -5.614, 5.153]], "the_16_nearest_atoms_from_the_guest_by_charge_Å": {"+1": [["O", 1.81, 1.0, 0.55], ["O", -1.81, 1.0, 0.55], ["O", 0.0, -2.07, 0.59], ["O", 0.0, -0.06, -2.18], ["O", 0.0, -0.04, 2.94], ["Zn", 1.7, 0.94, 2.56], ["Zn", -1.71, 0.94, 2.56], ["Mg", 0.0, -2.0, 2.57], ["Zn", 1.68, 2.87, -0.11], ["Zn", -1.69, 2.87, -0.11], ["Zn", 1.66, 0.92, -2.74], ["Zn", -1.67, 0.92, -2.74], ["Mg", 3.35, -0.01, -0.1], ["Zn", 1.67, -2.91, -0.11], ["Zn", -1.67, -2.91, -0.11], ["Mg", -3.36, -0.01, -0.1]]}}}, "notes": {"on all the methods": ["Charges from +1 to −1 were calculated, in a supercell of 64 atoms whose images lie 10.0 Å apart. There, at one mean-value k-point, away from Γ, VASP relaxed 16 defect structures with PBEsol, and then, with r²SCAN, the best at each charge that the defect held. A relaxation stops, often at its first step in the second functional, once it is predicted to gain under 4 meV more in the first or 8 meV in the second (16 after its first step), and that gain is counted. One that runs out of steps may have up to 50 meV left. The size correction (after Kumagai and Oba) uses a static permittivity of 6.5 to 7.7 by axis. Of the structures in PBEsol, 4 began from random distortions, at a charge of +1. Where PBEsol left other forms near the best there, the lowest few were relaxed in r²SCAN too. That stage found no clearly lower state that is counted.", "At a charge of −1 the extra electrons spread widely from each of the search's usual starting structures that settled in PBEsol, whose conduction band lies too low. So four distorted starting structures were relaxed again at a k-point where that band lies 1.02 eV higher. None gave a settled structure with those electrons localised in the gap. A DX centre isn't ruled out.", "Only the nearest neighbours are listed, so longer bonds may be left out.", "Every value leaves out spin–orbit coupling, which in r²SCAN hardly changes the host's gap.", "The host was relaxed with its symmetry kept. On a coarser k-mesh that both codes took, VASP's gap with the supercell's PAW files differs from our DFT code's in HSE06 by −0.040 eV (−1.0%), and in DD-RSH-CAM by −0.059 eV (−1.0%). The conduction-band bottom is set by our DFT code's gap, so depths below it from VASP's cells would change by as much against VASP's own.", "DD-RSH-CAM's share of exact exchange comes from the electronic permittivity in r²SCAN, and wasn't made self-consistent. Fitted to the screening in the random-phase approximation on r²SCAN's bands, its inverse range is 1.39 Å⁻¹.", "The search can still miss a lower structure. In 91 settled defects of a random sample, twelve further random starting structures at each charge that they held lowered the least energy at some Fermi level by over 0.1 eV in 11, in r²SCAN's first supercell. The median of those falls was 0.4 eV (17% of the gap), and the largest 1.9 eV. Counting unstable charges too, 27 of 424 states fell by over 0.1 eV. This record's values include no such further random structures.", "To scale any error here, 0.1 eV is 2.6% of this crystal's gap in HSE06. The tests and other runs of ours that the methods' notes cite mostly used earlier builds of the programs."], "on r²SCAN": ["Aligned by the mean electrostatic potential, HSE06's valence-band top lies 0.92 eV below r²SCAN's, and its conduction-band bottom 0.29 eV above r²SCAN's, whose gap is 2.66 eV with the supercell's settings. Unless it is said below, a deep level stays put while those edges move, so its depth changes by that edge's shift.", "With r²SCAN, VASP also relaxed the states that are stable or nearly so in a larger supercell, of 160 atoms whose images lie 13.1 Å apart, and corrected them likewise. That changed their energies by −0.04 eV at +1. The results include those changes, while the structures are the first cell's. Any other charge takes the change of the nearest one that was repeated. Counting from the valence-band top, the first cell alone gave (+1/0) shallow, about 0.084 eV from the conduction-band bottom by a hydrogen-like model.", "The level (+1/0) is shallow: no deeper state of its electron was found by a search that began in PBEsol, and a hydrogen-like model with a calculated band mass of 0.3 free-electron masses binds it by roughly 0.084 eV.", "At a charge of +1, it has 4 O at 2.14 to 2.18 Å, where Mg had 4 O at 1.97 Å.", "These energies put the crystal 51 meV per atom above its competing phases of other formulas, so it is taken as level with them, which narrows the chemical potentials' range or fixes them.", "O₂ is taken as no richer than at 1000 K and 1 bar, and all else is at 0 K. With the Fermi level less than 2.18 eV above the valence-band top its energy is below zero, so it would form until it had pushed the Fermi level back. No growth is in equilibrium with so unstable a crystal. ", "HSE06 often makes so wide a gap too narrow, by a few tenths of an eV or, in the widest, by over 2 eV, so levels may lie further from one edge or both than is given, and one just inside the true gap may be missed. The edges' error also passes into the formation energies of charged states, and of those with a shallow or localised carrier.", "The chemical potentials rest on energies at 0 K in r²SCAN, by our DFT code, of the elements, the host and any competing phases, each relaxed within its symmetry and searched for lower magnetic states in small cells. Those phases were picked from lists of known and predicted crystals by earlier calculations and learned potentials' estimates, so one may have been missed. Unmeasured cells that seem to be only the host with a little of the guest weren't counted."], "on HSE06": ["Our DFT code then relaxed the perfect cell and two of the defect's structures in HSE06, on the same lattice. The perfect cell's atoms moved by up to 0.01 Å, which gained 0.01 eV, and the defect's structures were given the same moves beforehand. The valence-band top and the gap of 3.87 eV are HSE06's by our DFT code for the crystal's own cell, whose atoms were relaxed likewise, but on a k-mesh and with its symmetry kept. That hardly changed the gap.", "At each structure's end our DFT code searched for a lower electronic state, with the net spin free. The atoms were held in that search, so it can miss a state that is lower only once they have moved. For the states that count it found none more than 0.03 eV lower.", "With r²SCAN, VASP also relaxed the states that are stable or nearly so in a larger supercell, of 160 atoms whose images lie 13.1 Å apart, and corrected them likewise. That changed their energies by −0.04 eV at +1. HSE06 wasn't run in that cell, and its energies at those charges are given the same changes. Any other charge takes the change of the nearest one that was repeated.", "As the Fermi level rises through the gap, the defect's charge goes from +1 to 0. (+1/0) is shallow: no deeper state of its electron was found, and a hydrogen-like model with a calculated band mass of 0.3 free-electron masses binds it by roughly 0.084 eV. No negative state was found to be stable in the gap.", "Counting from the valence-band top, the study from r²SCAN's energies, in the same gap, has (+1/0) shallow, about 0.084 eV from the conduction-band bottom by a hydrogen-like model.", "At a charge of +1, it has 4 O at 2.12 to 2.15 Å, where Mg had 4 O at 1.97 Å.", "In HSE06 some of the charge is in a band at a charge of 0, so that state is left out.", "The defect's own relaxation in HSE06 gained 0.04 eV at +1.", "These further numbers aren't settled. A state at a charge of 0 isn't counted, since some of the charge is in a band. If it is counted, then by HSE06's own states, at +1 and 0, (+1/0) lies 0.40 eV inside the conduction band. The energy of so spread an electron depends on the cell. At its one k-point, the perfect crystal's lowest empty level lies 0.88 eV above the conduction-band bottom, and the electron gains up to 0.17 eV by exchange with itself.", "A shallow level's depth isn't the hybrid's own, since the model takes the mass and permittivity that the study in r²SCAN used. HSE06 often makes so wide a gap too narrow, by a few tenths of an eV or, in the widest, by over 2 eV, so levels may lie further from one edge or both than is given, and one just inside the true gap may be missed."], "on DD-RSH-CAM": ["Our DFT code then relaxed the perfect cell and two of the defect's structures in DD-RSH-CAM, on the same lattice. The perfect cell's atoms moved by up to 0.01 Å, which gained 0.01 eV, and the defect's structures were given the same moves beforehand. The valence-band top and the gap of 5.73 eV are DD-RSH-CAM's by our DFT code for the crystal's own cell, whose atoms were relaxed likewise, but on a k-mesh and with its symmetry kept. That widened the gap by 0.01 eV. DD-RSH-CAM's share of exact exchange falls from 100% at short range to 30% at long range, which is the inverse of the crystal's electronic permittivity, and is half way between at 0.3 Å.", "At each structure's end our DFT code searched for a lower electronic state, with the net spin free. The atoms were held in that search, so it can miss a state that is lower only once they have moved. For the states that count it found none more than 0.03 eV lower.", "With r²SCAN, VASP also relaxed the states that are stable or nearly so in a larger supercell, of 160 atoms whose images lie 13.1 Å apart, and corrected them likewise. That changed their energies by −0.04 eV at +1. DD-RSH-CAM wasn't run in that cell, and its energies at those charges are given the same changes. Any other charge takes the change of the nearest one that was repeated.", "As the Fermi level rises through the gap, the defect's charge goes from +1 to 0. (+1/0) is shallow: no deeper state of its electron was found, and a hydrogen-like model with a calculated band mass of 0.3 free-electron masses binds it by roughly 0.084 eV. No negative state was found to be stable in the gap.", "Counting from the valence-band top, the study from r²SCAN's energies, in HSE06's gap of 3.9 eV, has (+1/0) shallow, about 0.084 eV from the conduction-band bottom by a hydrogen-like model.", "At a charge of +1, it has 4 O at 2.11 to 2.14 Å, where Mg had 4 O at 1.97 Å.", "In DD-RSH-CAM some of the charge is in a band at a charge of 0, so that state is left out.", "The defect's own relaxation in DD-RSH-CAM gained 0.05 eV at +1.", "These further numbers aren't settled. A state at a charge of 0 isn't counted, since some of the charge is in a band. If it is counted, then by DD-RSH-CAM's own states, at +1 and 0, (+1/0) lies 0.02 eV below the conduction-band bottom. The energy of so spread an electron depends on the cell. At its one k-point, the perfect crystal's lowest empty level lies 0.90 eV above the conduction-band bottom, and the electron gains up to 0.57 eV by exchange with itself.", "A shallow level's depth isn't the hybrid's own, since the model takes the mass and permittivity that the study in r²SCAN used. In our tests on oxides of Zn, Cd or main-group metals, DD-RSH-CAM's gap was usually wider than the measured one, in nine of them by 0.7 eV on average. So this gap may be too wide, and levels may lie nearer one edge or both than is given."]}, "run_times": ["HSE06 single point, with a search for lower states, in our DFT code (64 atoms): 159 s on 8 vCPUs (AMD EPYC).", "HSE06 relaxation, with a search for lower states, in our DFT code, 3 runs (64 atoms): 133 to 335 s each on 8 vCPUs (AMD EPYC).", "HSE06 band edges of the host in our DFT code (8 atoms): 12 s on 16 vCPUs (AMD EPYC).", "HSE06 relaxation of the host's own cell in our DFT code (8 atoms): 16 s on 8 vCPUs (AMD EPYC).", "HSE06 band edges of the host in our DFT code (8 atoms): 24 s on 8 vCPUs (AMD EPYC).", "DD-RSH-CAM single point, with a search for lower states, in our DFT code (64 atoms): 240 s on 8 vCPUs (AMD EPYC).", "DD-RSH-CAM relaxation, with a search for lower states, in our DFT code, 3 runs (64 atoms): 191 to 425 s each on 8 vCPUs (AMD EPYC).", "DD-RSH-CAM band edges of the host in our DFT code (8 atoms): 14 s on 16 vCPUs (AMD EPYC).", "DD-RSH-CAM relaxation of the host's own cell in our DFT code (8 atoms): 81 s on 8 vCPUs (Intel Xeon).", "DD-RSH-CAM band edges of the host in our DFT code (8 atoms): 54 s on 8 vCPUs (Intel Xeon).", "HSE06 single point of a reference in our DFT code, 2 runs (2 atoms): 24 to 32 s each on 8 vCPUs (AMD EPYC).", "r²SCAN single point, with a search for lower states, in our DFT code, 2 runs (64 atoms): 29 to 46 s each on 8 vCPUs (AMD EPYC, Intel Xeon).", "r²SCAN single point of a reference in our DFT code, 2 runs (2 atoms): 4 to 11 s each on 8 vCPUs (AMD EPYC, Intel Xeon)."]}